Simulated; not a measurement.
{"formula": "CsCuPaS4", "space_group": "P2_1/m", "property": "orbital make-up of the electronic states", "method": {"name": "r²SCAN+rVV10, with Löwdin's projections of the states", "program": "our DFT code", "known_error": "In our tests on 61 crystals, our DFT code and VASP agreed within 0.05 eV on a centre and 1 point on a share nine times in ten, but another choice of orbitals often changes a share by 10 to 60% of itself, and typically moves a centre by 0.1 eV, or by 0.3 for an early metal's d and 0.7 for a metal's p."}, "notes": ["Our DFT code projects the states on free atoms' orbitals, made orthogonal by Löwdin's method, and our own script averages over energy, so counts and shares are approximate.", "A shell's centre is the mean energy of the middle 80% of its filled states, over all its element's atoms, and its marks are the means around their 10% and 90% points. Its count includes its share of the bonds, so a formally empty shell has one too.", "Energies are from the Fermi level, and states are counted down to −12 eV, or −17 for Cs 5p, Pa 6d and S 3p. A shell may have gaps between its marks, so its centre is a mean and needn't be a level. Weight in a distant band can pull a mark far out, and the centre too.", "In reality the 5f states of Pa are much changed by spin–orbit coupling and by correlation, which are left out, so their figures are only a rough guide.", "Densities of states are of both spins, and are converged to about 5%, except beside narrow peaks and in dips. Those at the Fermi level are averaged over about 0.1 eV, so beside a steep edge they take in its tail.", "The empty d shell of Cs isn't projected on, though those of Ca, Sr and Ba are. So the other atoms' figures take in part of that weight, and can read up to about a fifth higher than they would beside one of those three.", "The rest of the states lies in shells that aren't named, such as most elements' outer s, or in no orbital, as between the atoms. Most metals' empty p shells aren't projected on, so their neighbours' counts and shares take in part of that weight.", "The d shell of Pa is wide enough to take in part of the neighbours' states, so its weight in the filled states and at the Fermi level can be too high.", "These states are calculated without spin–orbit coupling, which would split Cs 5p.", "The remaining notes are on the crystal's structure and ground state.", "Few compounds of Pa have been made, so a missing competing phase is likelier than usual."], "structure": {"cell": {"a": 6.576, "b": 5.71, "c": 9.439, "beta": 107.25}, "sites": [["Cs", "2e", 0.2269, 0.25, 0.0444], ["Cu", "2e", 0.7607, 0.25, 0.6618], ["Pa", "2e", 0.2653, 0.25, 0.5564], ["S", "2e", 0.5489, 0.25, 0.81], ["S", "2e", 0.5689, 0.25, 0.4198], ["S", "4f", 0.0174, 0.5182, 0.6886]], "relaxed_in": "r²SCAN+rVV10", "starting_structure": "a calculated one from the Alexandria database"}, "values": {"filled_shells": {"Cs 5p": {"electrons_per_atom": 6.0, "centre_eV": -8.4, "lower_mark_eV": -8.7, "upper_mark_eV": -7.7}, "Cu 3d": {"electrons_per_atom": 9.5, "centre_eV": -2.81, "lower_mark_eV": -4.2, "upper_mark_eV": -1.1}, "Pa 6d": {"electrons_per_atom": 2.8, "centre_eV": null, "lower_mark_eV": null, "upper_mark_eV": -1.7}, "Pa 5f": {"electrons_per_atom": 1.7, "centre_eV": -1.87, "lower_mark_eV": -3.9, "upper_mark_eV": -0.7}, "S 3p": {"electrons_per_atom": 4.5, "centre_eV": -3.04, "lower_mark_eV": -5.2, "upper_mark_eV": -1.1}}, "states_at_the_fermi_level_per_eV_per_atom": 0.12, "mean_states_per_eV_per_atom_in_ranges_from_the_fermi_level": {"−1.5 to 0 eV": 0.61, "−0.3 to 0 eV": 0.12, "0 to 0.3 eV": 0.13, "0 to 1.5 eV": 0.94}, "shares_at_the_fermi_level_percent": {"S 3p": 52, "Pa 5f": 25, "Cu 3d": 15, "Pa 6d": 3, "the rest": 5}, "states_at_the_fermi_level_per_eV_per_atom_of_its_element": {"Cu 3d": 0.12, "Pa 6d": 0.024, "Pa 5f": 0.2, "S 3p": 0.11}}, "ground_state": {"method": "r²SCAN+rVV10", "program": "our DFT code", "energy_above_hull_meV_per_atom": 24, "magnetic_order": "none"}, "notes_on_the_results": {"notes": ["Part of Pa 6d lies far down, among the s bands, which pull its lower mark down to −13.0 eV, and can pull its centre too, which comes out at −5.28 eV, so neither is given as a value.", "Within 1.5 eV of the Fermi level the density of states, per eV and atom and averaged over about 0.1 eV, is highest (2.71) at +1.05 eV. Within 1.5 eV of the Fermi level it is lowest (0.11) at +0.70 eV."]}, "run_times": {"this_property": ["Our DFT code, r²SCAN+rVV10 single point with density of states (14 atoms, 144 k-points, 1,056-point k-mesh for the density of states): 36 s on 16 vCPUs (AMD EPYC)."]}}